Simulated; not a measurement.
{"material": "amorphous SiO₂/largely crystalline HfO₂ with an oxide layer of 75% Nd and 25% Sm", "family": "dipole layers between amorphous silica and largely crystalline hafnia", "design": {"dopant": "Sm", "codopant": "Nd", "share": 75}, "added_cations_1e14_per_cm2": {"Nd": 5.44, "Sm": 1.81}, "method": "Learned potentials made this structure. NEP89 quenched the two films, and PET-MAD relaxed them, and then, with every mass set to 25 u, melted the middle of the stack at 5000 K, held it at 3200 K for 4.5 ps, cooled it to 1400 K in 9 ps and then to 100 K, and relaxed it. r²SCAN in our DFT code at 500 eV (PAW, Γ point, dipole correction) then relaxed it for up to 12 steps, towards 0.12 eV/Å. Atoms tagged 0 stayed where the potentials put them, and those tagged 2 moved as one body. The undoped stacks' and crystalline oxides' values were calculated beforehand in our DFT code, with the same PAW files. A threshold shift is the vacuum step of a blank, which is the same stack with a layer of HfO₂, less this stack's. The learned potential is poor for open 4f shells, so it melted La in place of Nd, and only the DFT relaxation tells the two apart. There Nd is trivalent, with its 4f electrons held in the core, so their levels are left out of the gap. The learned potential is poor for open 4f shells, so it melted Y in place of Sm, and only the DFT relaxation tells the two apart. There Sm is trivalent, with its 4f electrons held in the core, so their levels are left out of the gap.", "check_against_measurements": "This method missed its check: for six elements, differences between mean shifts were 0.32 V off, where 0.25 was allowed and predicting no change gives 0.44. That supports a large change's direction, and not its size. The other quantities are unchecked. No measured shift was compared for Nd. No measured shift was compared for Sm.", "limits": "There is no silicon channel, gate metal or fixed charge, and the layer was put at the interface by hand. The potentials have no explicit long-range electrostatics. PET-MAD's energies favour large dipoles more than r²SCAN's do, so it probably exaggerates differences between layers. The slab's free faces can set its gap. The melt's height is fixed by an assumed volume for each oxide, which the added thickness mostly repeats.", "note": "This is one small glass. Its step scatters from glass to glass by 0.6 to 1.2 V, depending on the layer, so only the mean of many is a prediction. A state's shares are as our DFT code divides it among the atoms, and another division would give other shares.", "caution": "Some of these results are doubtful; see the notes after them.", "zero_of_the_shifts": "The blank only adds HfO₂ to HfO₂, which should shift nothing, yet its vacuum step lies 0.26 ± 0.05 V from that of the stack with no layer, for an unknown cause. So the zero of these shifts is unsure by about that much, and those from the blank were mostly more negative than the measured ones.", "threshold_shift_of_all_cells_V": {"mean": -0.48, "standard_error": 0.07, "cells": 128, "mean_from_the_stack_with_no_layer": -0.215}, "r2SCAN": {"vacuum_step_hafnia_less_silica_eV": -0.759, "slab_gap_eV": 4.238, "highest_filled_state_shares": {"O": 0.96, "Si": 0.0, "Hf": 0.04, "Nd": 0.0, "Sm": 0.0}, "lowest_empty_state_shares": {"O": 0.43, "Si": 0.0, "Hf": 0.35, "Nd": 0.0, "Sm": 0.21}, "threshold_shift_V": -0.886, "largest_force_left_eV_per_angstrom": 0.174, "dopants": {"Nd": {"effective_coordination_number": 4.75, "oxygen_bond_angstrom": 2.368, "share_of_its_oxygens_on_Si": 0.5, "share_of_its_oxygens_on_Hf": 0.59}, "Sm": {"effective_coordination_number": 4.91, "oxygen_bond_angstrom": 2.324, "share_of_its_oxygens_on_Si": 0.0, "share_of_its_oxygens_on_Hf": 0.89}}, "Si_O_Si_bridges": 42, "oxygens_on_one_Si": 12, "O_O_bonds": 0}, "structure_from_the_learned_potentials": {"cell_angstrom": [10.5, 10.5, 30.0], "elements": "O O O O O O Si Si Si O O O Si O Si Si Si Si O O O O O Si O O O Si O O Si O O O Si O O O Si O O Si O O O O O Si Si O Si O O O O O Si O O Si O Si O Si Si Si O O Si O O O O Hf Hf O Hf Hf O O Hf O O O Hf O O O O O O O Hf O Hf O O O O O Hf Hf O O O Hf Hf Hf O Hf O Hf O O O Hf O Hf O O O O O Hf O O O O O Hf O O Hf O Hf O O O Hf O O Hf Hf O Nd O Nd O O Nd Sm O O Sm Nd Nd O Nd O O O O O O", "tags": "11001100000011010001100001110101101101101100000100001011100001010101011112222112122221212122212121222122211211112112121221211112221211111111221211111111111111111111", "positions_angstrom": [[0.1, 5.85, 12.697], [3.049, 4.593, 10.204], [2.245, 6.961, 6.197], [9.739, 0.756, 5.41], [9.404, 0.496, 11.246], [6.87, 10.138, 10.421], [4.377, 3.445, 6.978], [8.325, 4.834, 6.758], [2.793, 5.748, 7.125], [3.972, 4.904, 6.346], [1.731, 2.239, 9.048], [9.006, 8.667, 5.738], [3.154, 0.726, 11.562], [2.816, 8.189, 13.403], [6.05, 4.673, 8.986], [7.809, 0.399, 11.562], [5.438, 9.182, 6.814], [8.047, 7.608, 6.535], [8.058, 1.578, 7.181], [2.875, 2.343, 11.406], [3.511, 6.968, 11.169], [2.16, 9.079, 7.947], [0.265, 2.458, 6.987], [9.608, 6.411, 8.769], [4.755, 3.789, 8.538], [6.939, 3.968, 10.129], [4.109, 4.041, 15.52], [0.186, 9.999, 11.481], [3.973, 8.956, 6.139], [8.913, 4.0, 11.809], [6.451, 1.424, 7.059], [7.238, 1.889, 11.622], [3.845, 5.826, 13.6], [10.213, 9.863, 7.617], [10.15, 4.974, 11.463], [0.697, 3.951, 10.779], [1.187, 9.284, 5.54], [5.43, 5.951, 9.762], [6.903, 3.145, 14.305], [9.506, 5.06, 7.871], [9.459, 6.061, 10.348], [3.817, 5.609, 15.208], [5.422, 9.258, 8.458], [1.712, 4.614, 7.597], [3.032, 2.526, 6.864], [6.487, 8.022, 6.408], [5.645, 2.652, 6.346], [3.787, 6.009, 9.918], [9.346, 2.083, 6.321], [3.34, 6.514, 8.438], [2.411, 8.58, 6.412], [6.914, 4.845, 7.605], [7.544, 9.958, 12.84], [8.411, 7.38, 8.144], [0.467, 9.35, 10.054], [10.197, 8.863, 12.502], [2.098, 3.286, 10.345], [0.404, 7.352, 8.541], [8.251, 6.157, 5.822], [1.647, 2.975, 7.619], [6.047, 0.08, 6.255], [3.928, 7.251, 12.741], [5.942, 1.275, 8.592], [7.414, 3.485, 11.594], [10.173, 9.781, 5.996], [5.552, 10.485, 9.51], [8.738, 3.546, 5.837], [4.164, 0.203, 10.363], [0.667, 8.96, 8.561], [6.606, 4.017, 12.901], [1.628, 0.181, 11.777], [3.895, 0.546, 12.962], [3.562, 6.435, 19.804], [2.025, 4.523, 23.058], [9.022, 4.517, 23.064], [0.273, 0.382, 22.766], [0.278, 7.106, 24.159], [0.536, 6.499, 17.433], [9.979, 5.435, 15.981], [7.276, 5.632, 22.779], [2.292, 9.942, 17.105], [7.276, 0.383, 22.773], [5.527, 5.963, 24.59], [0.257, 3.103, 22.575], [3.774, 1.854, 24.159], [3.682, 10.254, 18.771], [2.023, 0.714, 24.576], [5.556, 1.662, 17.257], [5.522, 3.151, 24.543], [8.876, 4.489, 20.912], [2.033, 8.406, 24.522], [3.792, 8.356, 22.57], [0.269, 1.855, 24.158], [0.835, 9.674, 15.777], [3.783, 7.108, 24.158], [4.976, 6.46, 16.03], [9.029, 8.404, 24.536], [7.579, 10.128, 18.593], [2.029, 5.967, 24.582], [2.016, 3.153, 24.525], [5.528, 9.768, 23.054], [0.22, 4.717, 20.131], [9.025, 0.708, 24.584], [3.777, 0.383, 22.764], [5.533, 8.405, 24.534], [7.338, 0.226, 20.409], [3.857, 0.827, 20.366], [5.528, 4.518, 23.066], [3.148, 2.49, 19.486], [3.75, 4.367, 20.042], [0.388, 2.675, 19.815], [5.624, 3.536, 17.041], [5.519, 0.708, 24.581], [8.528, 1.818, 20.252], [5.558, 4.678, 20.904], [7.272, 1.854, 24.166], [5.48, 9.713, 20.896], [9.024, 9.768, 23.057], [7.027, 9.225, 15.996], [9.031, 5.961, 24.588], [3.782, 3.104, 22.577], [5.388, 7.812, 18.513], [3.78, 5.63, 22.774], [1.246, 2.483, 17.977], [2.444, 1.493, 16.727], [2.107, 7.903, 17.782], [2.458, 6.13, 15.98], [9.015, 3.152, 24.541], [7.27, 3.101, 22.581], [2.026, 9.772, 23.05], [10.278, 6.397, 19.21], [0.274, 5.629, 22.773], [3.838, 6.776, 17.79], [2.006, 4.666, 20.99], [0.121, 0.792, 20.467], [1.2, 4.529, 18.207], [1.169, 3.206, 14.361], [3.97, 9.677, 16.071], [10.001, 3.583, 15.198], [9.15, 9.945, 20.956], [0.272, 8.354, 22.573], [7.28, 7.108, 24.165], [7.238, 3.388, 20.316], [7.282, 8.353, 22.575], [0.716, 7.624, 14.167], [9.627, 7.874, 16.898], [7.617, 6.786, 16.135], [0.602, 0.39, 18.52], [6.898, 4.213, 15.572], [5.545, 9.89, 14.187], [5.152, 7.485, 20.683], [10.155, 2.412, 16.774], [5.84, 1.749, 20.379], [5.617, 9.996, 17.583], [9.239, 10.149, 16.787], [7.885, 7.657, 12.2], [6.958, 3.993, 18.477], [3.138, 2.177, 14.57], [4.242, 4.715, 18.11], [1.996, 0.168, 20.98], [8.403, 7.216, 14.155], [8.468, 2.662, 14.289], [5.822, 1.97, 14.479], [5.455, 7.842, 12.818]]}, "structure_after_r2SCAN": {"cell_angstrom": [10.5, 10.5, 30.0], "elements": "O O O O O O Si Si Si O O O Si O Si Si Si Si O O O O O Si O O O Si O O Si O O O Si O O O Si O O Si O O O O O Si Si O Si O O O O O Si O O Si O Si O Si Si Si O O Si O O O O Hf Hf O Hf Hf O O Hf O O O Hf O O O O O O O Hf O Hf O O O O O Hf Hf O O O Hf Hf Hf O Hf O Hf O O O Hf O Hf O O O O O Hf O O O O O Hf O O Hf O Hf O O O Hf O O Hf Hf O Nd O Nd O O Nd Sm O O Sm Nd Nd O Nd O O O O O O", "tags": "11001100000011010001100001110101101101101100000100001011100001010101011112222112122221212122212121222122211211112112121221211112221211111111221211111111111111111111", "positions_angstrom": [[0.234, 5.839, 12.682], [2.988, 4.621, 10.195], [2.245, 6.961, 6.197], [9.739, 0.756, 5.41], [9.458, 0.447, 11.269], [6.938, 10.124, 10.382], [4.377, 3.445, 6.978], [8.325, 4.834, 6.758], [2.793, 5.748, 7.125], [3.972, 4.904, 6.346], [1.731, 2.239, 9.048], [9.006, 8.667, 5.738], [3.183, 0.776, 11.624], [3.064, 8.191, 13.412], [6.05, 4.673, 8.986], [7.858, 0.397, 11.533], [5.438, 9.182, 6.814], [8.047, 7.608, 6.535], [8.058, 1.578, 7.181], [2.897, 2.36, 11.36], [3.536, 7.005, 11.128], [2.16, 9.079, 7.947], [0.265, 2.458, 6.987], [9.608, 6.411, 8.769], [4.755, 3.789, 8.538], [6.939, 3.993, 10.141], [4.028, 3.886, 15.277], [0.252, 9.973, 11.494], [3.973, 8.956, 6.139], [8.826, 4.169, 11.883], [6.451, 1.424, 7.059], [7.338, 1.893, 11.504], [4.15, 5.81, 13.458], [10.213, 9.863, 7.617], [10.156, 4.991, 11.483], [0.633, 3.9, 10.786], [1.187, 9.284, 5.54], [5.418, 5.946, 9.743], [6.894, 2.937, 14.29], [9.506, 5.06, 7.871], [9.485, 6.097, 10.36], [3.88, 5.476, 15.018], [5.422, 9.258, 8.458], [1.712, 4.614, 7.597], [3.032, 2.526, 6.864], [6.487, 8.022, 6.408], [5.645, 2.652, 6.346], [3.781, 6.004, 9.906], [9.346, 2.083, 6.321], [3.34, 6.514, 8.438], [2.411, 8.58, 6.412], [6.914, 4.845, 7.605], [7.551, 9.978, 12.822], [8.411, 7.38, 8.144], [0.482, 9.339, 10.053], [10.309, 8.81, 12.507], [2.07, 3.289, 10.346], [0.404, 7.352, 8.541], [8.251, 6.157, 5.822], [1.647, 2.975, 7.619], [6.047, 0.08, 6.255], [4.106, 7.247, 12.646], [5.942, 1.275, 8.592], [7.392, 3.492, 11.612], [10.173, 9.781, 5.996], [5.583, 10.482, 9.526], [8.738, 3.546, 5.837], [4.256, 0.203, 10.476], [0.667, 8.96, 8.561], [6.497, 3.825, 12.921], [1.674, 0.175, 11.775], [3.824, 0.641, 13.073], [3.032, 6.234, 19.661], [1.458, 4.52, 23.084], [8.455, 4.514, 23.09], [-0.294, 0.379, 22.792], [-0.288, 7.104, 24.185], [-0.038, 6.404, 17.675], [9.691, 5.354, 16.078], [6.709, 5.629, 22.805], [1.814, 9.724, 17.109], [6.709, 0.38, 22.799], [4.961, 5.96, 24.616], [-0.309, 3.1, 22.601], [3.208, 1.851, 24.185], [3.146, 10.066, 18.769], [1.456, 0.711, 24.602], [4.75, 1.71, 16.994], [4.955, 3.148, 24.569], [8.311, 4.412, 20.963], [1.466, 8.404, 24.548], [3.225, 8.353, 22.596], [-0.298, 1.852, 24.184], [0.373, 9.236, 15.799], [3.216, 7.106, 24.184], [4.983, 6.108, 16.105], [8.462, 8.401, 24.562], [7.121, 10.24, 18.532], [1.462, 5.964, 24.608], [1.45, 3.15, 24.551], [4.962, 9.765, 23.08], [-0.295, 4.48, 20.261], [8.458, 0.706, 24.61], [3.211, 0.38, 22.79], [4.966, 8.402, 24.56], [6.784, 0.148, 20.396], [3.31, 0.659, 20.356], [4.961, 4.515, 23.092], [2.587, 2.32, 19.485], [3.214, 4.207, 19.98], [-0.153, 2.443, 19.867], [5.332, 3.529, 16.977], [4.953, 0.705, 24.607], [7.982, 1.72, 20.407], [4.989, 4.598, 20.896], [6.705, 1.852, 24.192], [4.923, 9.675, 20.904], [8.457, 9.765, 23.082], [6.657, 9.098, 15.914], [8.464, 5.958, 24.614], [3.216, 3.101, 22.603], [4.836, 7.726, 18.457], [3.213, 5.628, 22.8], [0.73, 2.316, 18.054], [1.837, 1.217, 16.832], [1.661, 7.586, 17.673], [2.519, 6.131, 15.638], [8.449, 3.149, 24.567], [6.704, 3.098, 22.606], [1.46, 9.77, 23.076], [9.841, 6.229, 19.478], [-0.292, 5.626, 22.799], [3.458, 6.532, 17.655], [1.525, 4.546, 21.02], [-0.444, 0.553, 20.442], [0.73, 4.367, 18.304], [1.12, 2.989, 14.762], [3.439, 9.712, 15.946], [9.864, 3.473, 15.279], [8.545, 9.798, 20.973], [-0.294, 8.351, 22.599], [6.714, 7.106, 24.191], [6.706, 3.293, 20.383], [6.715, 8.35, 22.601], [0.946, 7.546, 14.131], [8.949, 7.669, 17.284], [7.42, 6.549, 15.942], [0.02, 0.115, 18.522], [6.822, 3.985, 15.578], [5.498, 9.823, 14.008], [4.592, 7.344, 20.683], [9.672, 2.3, 16.837], [5.274, 1.669, 20.317], [5.138, 9.929, 17.479], [8.766, 9.867, 16.793], [8.062, 7.754, 12.175], [6.571, 3.815, 18.506], [3.103, 1.824, 15.005], [3.819, 4.505, 18.028], [1.448, -0.002, 20.983], [8.417, 7.164, 14.132], [8.481, 2.583, 14.152], [5.97, 1.646, 14.497], [5.624, 7.859, 12.632]]}, "notes_on_the_results": {"known_limit": "Where our DFT code holds a lanthanide's 4f shell in the core, it uses pslibrary's PAW files with an added f projector. That projector was set by agreement with VASP, so a repeat in VASP isn't wholly independent. "}, "run_times": ["melt and quench of 2 cells with the learned potential PET-MAD, 64 runs (164 atoms): 2,916 to 4,838 s each on 4 vCPUs (AMD EPYC, Intel Xeon).", "r²SCAN relaxation in our DFT code, 128 runs (164 atoms): 154 to 1,115 s each on 16 vCPUs (AMD EPYC, Intel Xeon).", "HSE06 single point in our DFT code, 4 runs (164 atoms): 474 to 1,267 s each on 16 vCPUs (AMD EPYC, Intel Xeon)."]}